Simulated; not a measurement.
{"material": "amorphous Y₂O₃ on Si", "family": "amorphous oxides melted in DFT on cubic channels", "design": {"channel": "Si", "host": "Y", "guest": null, "share": 0.4, "nitrogen": 0}, "what": "one periodic stack of partly crystallised Y₂O₃ and Si(001), with two interfaces", "formula": "Y44O82Si88", "method": "A stack is periodic, with two abrupt interfaces on Si(001), and has no native oxide, interlayer, hydrogen or fixed charge. The insulator has just enough extra anions to take the electrons of the faces' cut bonds. The insulator was first melted and quenched between the faces by the learned potential PET-MAD. It was melted again by Langevin dynamics in r²SCAN (420 eV, Γ point, steps of 3 fs, every mass set to 25 u), for 3.6 ps at 4500 K, and cooled over 8.1 ps. The channel was held as the potential had left it, and its outer three planes were freed below 1100 K. Then r²SCAN relaxed it for up to about eight steps at one k-point, with the channel's inner planes held, and lined up the two sides by the potentials at their atoms. The insulator's edges are medians over 6 cells of the glass alone, which PET-MAD quenched and r²SCAN relaxed. They are from PBE0 with 1/ε∞ of exact exchange, in one snapshot of PET-MAD's zero-point and 300 K vibrations. The channel's edges are HSE06's at r²SCAN's lattice, with the valence edge raised as spin–orbit coupling raises r²SCAN's. The code is our DFT code, but for the channel's lattice and spin–orbit shift and the glass's ε∞, which are VASP's.", "check_against_measurements": {"summary": "This method failed its check, on eight pairs whose measured values were already known, all by internal photoemission in one group. The insulator's conduction edge over the channel's valence edge was 0.46 eV off about its mean miss (root mean square), where 0.35 was asked. The same stacks gave about 0.6 without the DFT melt, and one value for every pair would give 0.22. The edge lay 0.4 eV too low on silicon, on average, with ZrO₂'s 0.9 eV too low, and 0.4 eV too high on Ge and GaAs. Barriers for holes weren't scored. The channel's gap, which the barrier for electrons subtracts, is unchecked, as are the density, the permittivity and the bonds.", "properties": {}}, "caveats": ["The channel's faces keep much of the shape that the potential gave them. In trials, about three quarters of silicon's bonds to the insulator outlasted the DFT melt, and a third of Ge's and GaAs's. A silica-rich glass may melt only in part, as half or more of a silica layer's bonds outlasted it too.", "A stack has a gap if r²SCAN gives it over 0.3 eV at its one k-point. The others are averaged in, and the mean is unsound if they are the majority.", "By our own rule, a cell is partly crystallised if its cations' strongest Bragg peak is over half a perfect crystal's. Glassy ones have 0.15 to 0.4 of it, and some lie between.", "The hybrid's gaps of these glasses can miss those of real films by about 2 eV either way. Silica's is 9.9 eV against a measured 8.9 (Afanas'ev and Stesmans, 2000)."], "caution": "Some of these results are doubtful; see the notes after them.", "against_photoemission": "In this design's mean, the insulator's conduction edge over the channel's valence edge is 0.25 eV below the median of 2 series of measurements (whose values span 0.4 eV), and the barrier for holes is within 0.1 eV of the median of 2 series of measurements (whose values span 0.8 eV). Without the DFT melt, the insulator's conduction edge over the channel's valence edge is 0.16 eV below the median of 2 series of measurements (whose values span 0.4 eV), and the barrier for holes is 0.18 eV below the median of 2 series of measurements (whose values span 0.8 eV).", "this_stack": {"electron_barrier_ev": 1.6, "hole_barrier_ev": 2.745, "r2scan_gap_at_one_k_point_ev": 1.219}, "mean_of_all_stacks": {"electron_barrier_ev": 1.547, "hole_barrier_ev": 2.798, "percent_with_a_gap": 100.0}, "partly_crystallised": true, "strongest_bragg_peak_of_the_cations": 0.584, "mean_atom_of_the_channel_faces": {"bonds_to_insulator_anions": 2.0, "bonds_to_insulator_cations": 0.0, "bonds_along_the_face": 0.0, "share_with_under_four_bonds": 0.0}, "largest_force_left_ev_angstrom": 0.077, "without_the_dft_melt": {"electron_barrier_ev": 1.692, "hole_barrier_ev": 2.655}, "share_of_face_bonds_that_outlasted_the_dft_melt": 0.75, "share_of_insulator_bonds_that_outlasted_it": 0.15, "oxygen_oxygen_bonds": 0, "structure_from_learned_potential": {"lattice_angstrom": [[10.88, 0.0, 0.0], [0.0, 10.88, 0.0], [0.0, 0.0, 31.587]], "sites_fractional": [["Si", 0.9692, 0.9849, 0.4292], ["Si", 0.2746, 0.2726, 0.4313], ["Si", 0.0199, 0.5104, 0.4226], ["Si", 0.2134, 0.7207, 0.4353], ["Si", 0.5029, 0.0114, 0.4275], ["Si", 0.7277, 0.2037, 0.4303], ["Si", 0.4862, 0.4767, 0.4364], ["Si", 0.7639, 0.7779, 0.4314], ["Si", 0.1343, 0.3716, 0.3844], ["Si", 0.3734, 0.1302, 0.3858], ["Si", 0.119, 0.8708, 0.3899], ["Si", 0.3746, 0.6232, 0.3936], ["Si", 0.6262, 0.3688, 0.3921], ["Si", 0.8703, 0.1195, 0.3832], ["Si", 0.6186, 0.8718, 0.3868], ["Si", 0.8738, 0.6322, 0.3878], ["Si", 0.0002, 0.2492, 0.3439], ["Si", 0.2467, 0.998, 0.3458], ["Si", 0.9992, 0.7512, 0.3438], ["Si", 0.2558, 0.504, 0.3445], ["Si", 0.503, 0.2524, 0.3444], ["Si", 0.7442, 0.9943, 0.3426], ["Si", 0.4944, 0.7446, 0.346], ["Si", 0.7488, 0.4982, 0.3469], ["Si", 0.125, 0.125, 0.3014], ["Si", 0.375, 0.375, 0.3014], ["Si", 0.125, 0.625, 0.3014], ["Si", 0.375, 0.875, 0.3014], ["Si", 0.625, 0.125, 0.3014], ["Si", 0.875, 0.375, 0.3014], ["Si", 0.625, 0.625, 0.3014], ["Si", 0.875, 0.875, 0.3014], ["Si", 0.0, 0.0, 0.2583], ["Si", 0.25, 0.25, 0.2583], ["Si", 0.0, 0.5, 0.2583], ["Si", 0.25, 0.75, 0.2583], ["Si", 0.5, 0.0, 0.2583], ["Si", 0.75, 0.25, 0.2583], ["Si", 0.5, 0.5, 0.2583], ["Si", 0.75, 0.75, 0.2583], ["Si", 0.125, 0.375, 0.2153], ["Si", 0.375, 0.125, 0.2153], ["Si", 0.125, 0.875, 0.2153], ["Si", 0.375, 0.625, 0.2153], ["Si", 0.625, 0.375, 0.2153], ["Si", 0.875, 0.125, 0.2153], ["Si", 0.625, 0.875, 0.2153], ["Si", 0.875, 0.625, 0.2153], ["Si", 0.0, 0.25, 0.1722], ["Si", 0.25, 0.0, 0.1722], ["Si", 0.0, 0.75, 0.1722], ["Si", 0.25, 0.5, 0.1722], ["Si", 0.5, 0.25, 0.1722], ["Si", 0.75, 0.0, 0.1722], ["Si", 0.5, 0.75, 0.1722], ["Si", 0.75, 0.5, 0.1722], ["Si", 0.125, 0.125, 0.1292], ["Si", 0.375, 0.375, 0.1292], ["Si", 0.125, 0.625, 0.1292], ["Si", 0.375, 0.875, 0.1292], ["Si", 0.625, 0.125, 0.1292], ["Si", 0.875, 0.375, 0.1292], ["Si", 0.625, 0.625, 0.1292], ["Si", 0.875, 0.875, 0.1292], ["Si", 0.0008, 1.0, 0.0832], ["Si", 0.2472, 0.2521, 0.0845], ["Si", 0.0027, 0.5031, 0.0841], ["Si", 0.2456, 0.7522, 0.0848], ["Si", 0.5015, 0.0032, 0.0854], ["Si", 0.7518, 0.2432, 0.087], ["Si", 0.5014, 0.5031, 0.0886], ["Si", 0.7468, 0.7531, 0.0849], ["Si", 0.1322, 0.3834, 0.0382], ["Si", 0.3709, 0.1226, 0.0423], ["Si", 0.1243, 0.8741, 0.0374], ["Si", 0.385, 0.6325, 0.0454], ["Si", 0.6251, 0.3737, 0.0486], ["Si", 0.8681, 0.1214, 0.0395], ["Si", 0.6307, 0.887, 0.0404], ["Si", 0.8732, 0.6292, 0.042], ["Si", 0.974, 0.2723, 0.002], ["Si", 0.2718, 0.9817, 0.9944], ["Si", 0.9811, 0.7616, 0.9945], ["Si", 0.2986, 0.4915, 0.999], ["Si", 0.4901, 0.2663, 0.0058], ["Si", 0.7724, 0.9752, 0.9886], ["Si", 0.4844, 0.7803, 0.0018], ["Si", 0.7636, 0.475, 0.0051], ["O", 0.2281, 0.7832, 0.482], ["O", 0.7586, 0.4632, 0.7074], ["O", 0.4999, 0.956, 0.877], ["O", 0.9208, 0.6936, 0.6961], ["O", 0.0451, 0.2037, 0.6079], ["Y", 0.5859, 0.0441, 0.7134], ["Y", 0.2423, 0.0035, 0.7533], ["Y", 0.4609, 0.5342, 0.827], ["O", 0.156, 0.2691, 0.7955], ["O", 0.6183, 0.1012, 0.4448], ["O", 0.3874, 0.3689, 0.985], ["O", 0.2462, 0.5394, 0.8384], ["Y", 0.906, 0.1416, 0.8979], ["Y", 0.7295, 0.3573, 0.8348], ["O", 0.0922, 0.1931, 0.8794], ["O", 0.7961, 0.2039, 0.4759], ["O", 0.0677, 0.7898, 0.5791], ["Y", 0.9203, 0.5284, 0.7445], ["O", 0.5768, 0.2525, 0.6951], ["O", 0.0431, 0.0302, 0.7366], ["O", 0.9858, 0.2865, 0.7094], ["O", 0.5929, 0.1956, 0.8442], ["Y", 0.7993, 0.5329, 0.4959], ["O", 0.8797, 0.869, 0.9812], ["O", 0.1162, 0.435, 0.9148], ["O", 0.3664, 0.6484, 0.5585], ["O", 0.7628, 0.8129, 0.6348], ["O", 0.2611, 0.101, 0.6317], ["O", 0.7103, 0.8495, 0.8331], ["O", 0.6463, 0.509, 0.7908], ["Y", 0.0353, 0.9901, 0.5862], ["Y", 0.1288, 0.6723, 0.8022], ["Y", 0.6838, 0.0444, 0.8064], ["O", 0.2759, 0.0242, 0.8209], ["Y", 0.2354, 0.3749, 0.7434], ["O", 0.2613, 0.1878, 0.7121], ["O", 0.3709, 0.3362, 0.6014], ["Y", 0.68, 0.7196, 0.7744], ["Y", 0.6255, 0.8141, 0.9013], ["O", 0.3698, 0.4366, 0.6903], ["Y", 0.8401, 0.7463, 0.5675], ["O", 0.9789, 0.9559, 0.88], ["Y", 0.9697, 0.4168, 0.5914], ["O", 0.2489, 0.8034, 0.7701], ["Y", 0.8757, 0.8968, 0.6966], ["O", 0.9015, 0.6028, 0.6144], ["Y", 0.685, 0.992, 0.6109], ["O", 0.759, 0.1563, 0.7514], ["O", 0.4926, 0.063, 0.7758], ["Y", 0.9559, 0.1919, 0.7739], ["Y", 0.3675, 0.5387, 0.6209], ["O", 0.6246, 0.8719, 0.55], ["Y", 0.2013, 0.2626, 0.9325], ["O", 0.5731, 0.5096, 0.6245], ["Y", 0.3925, 0.1995, 0.8178], ["Y", 0.1545, 0.6455, 0.5409], ["O", 0.6948, 0.5963, 0.5516], ["Y", 0.8963, 0.781, 0.8549], ["O", 0.4137, 0.3779, 0.7798], ["O", 0.5655, 0.4361, 0.8752], ["O", 0.724, 0.0097, 0.9403], ["O", 0.214, 0.2074, 0.4723], ["Y", 0.0911, 0.1377, 0.6749], ["O", 0.1214, 0.6026, 0.446], ["O", 0.0264, 0.0511, 0.4707], ["O", 0.0473, 0.9315, 0.6532], ["Y", 0.1714, 0.9991, 0.8806], ["Y", 0.558, 0.4426, 0.7271], ["O", 0.1233, 0.5427, 0.7497], ["Y", 0.2299, 0.9971, 0.4836], ["O", 0.553, 0.5263, 0.4783], ["O", 0.7081, 0.5126, 0.9595], ["O", 0.7077, 0.8976, 0.7406], ["O", 0.575, 0.6494, 0.711], ["O", 0.8812, 0.3877, 0.9878], ["Y", 0.7045, 0.0387, 0.5156], ["O", 0.7995, 0.357, 0.6252], ["O", 0.8402, 0.1504, 0.8332], ["Y", 0.0664, 0.3864, 0.8466], ["O", 0.3773, 0.3741, 0.4466], ["Y", 0.8976, 0.5314, 0.9214], ["O", 0.7109, 0.7232, 0.4748], ["O", 0.3771, 0.8756, 0.984], ["O", 0.232, 0.0431, 0.9495], ["O", 0.3849, 0.9232, 0.707], ["O", 0.197, 0.0409, 0.5465], ["Y", 0.4012, 0.2382, 0.6606], ["Y", 0.5239, 0.538, 0.9305], ["Y", 0.9881, 0.2659, 0.4943], ["O", 0.8386, 0.3754, 0.5379], ["O", 0.4301, 0.9662, 0.469], ["O", 0.3532, 0.2089, 0.8882], ["O", 0.2101, 0.7992, 0.8637], ["Y", 0.3851, 0.7273, 0.7223], ["O", 0.033, 0.6851, 0.9539], ["Y", 0.7307, 0.6084, 0.6558], ["O", 0.7812, 0.0624, 0.6671], ["Y", 0.2231, 0.2306, 0.5724], ["O", 0.8691, 0.362, 0.8852], ["O", 0.3165, 0.5617, 0.9534], ["Y", 0.5294, 0.1342, 0.9061], ["Y", 0.1891, 0.6267, 0.9032], ["O", 0.5131, 0.0304, 0.6447], ["O", 0.9048, 0.6932, 0.7891], ["O", 0.4762, 0.6823, 0.8791], ["Y", 0.541, 0.6972, 0.5261], ["O", 0.0148, 0.2031, 0.9591], ["O", 0.9438, 0.4262, 0.4562], ["Y", 0.0686, 0.6984, 0.6435], ["O", 0.8582, 0.8916, 0.4455], ["O", 0.5545, 0.7249, 0.961], ["Y", 0.7878, 0.2647, 0.6868], ["O", 0.6523, 0.1568, 0.5647], ["Y", 0.3888, 0.8425, 0.8328], ["Y", 0.3457, 0.9246, 0.64], ["O", 0.2929, 0.7225, 0.6576], ["O", 0.014, 0.6097, 0.8643], ["O", 0.8548, 0.9692, 0.5585], ["O", 0.9512, 0.6284, 0.5233], ["O", 0.4781, 0.7132, 0.7889], ["O", 0.7829, 0.687, 0.8992], ["O", 0.9125, 0.3874, 0.797], ["Y", 0.6636, 0.369, 0.5794], ["O", 0.5654, 0.2174, 0.9662], ["O", 0.1012, 0.3574, 0.5393], ["O", 0.15, 0.5449, 0.6041]]}, "structure_after_r2scan_melt": {"lattice_angstrom": [[10.88, 0.0, 0.0], [0.0, 10.88, 0.0], [0.0, 0.0, 31.587]], "sites_fractional": [["Si", 0.9954, 0.9794, 0.4277], ["Si", 0.2743, 0.2767, 0.4365], ["Si", 0.0252, 0.5269, 0.4361], ["Si", 0.2343, 0.739, 0.4367], ["Si", 0.5162, 0.0331, 0.4326], ["Si", 0.7407, 0.2238, 0.4334], ["Si", 0.4952, 0.4721, 0.439], ["Si", 0.776, 0.7809, 0.4336], ["Si", 0.1296, 0.3778, 0.3914], ["Si", 0.3733, 0.1354, 0.3891], ["Si", 0.1321, 0.8665, 0.3871], ["Si", 0.3839, 0.6217, 0.3959], ["Si", 0.6285, 0.3694, 0.3908], ["Si", 0.8817, 0.1234, 0.3887], ["Si", 0.6261, 0.8844, 0.3912], ["Si", 0.8771, 0.6293, 0.3917], ["Si", 0.0034, 0.2549, 0.3463], ["Si", 0.2512, 0.0032, 0.3454], ["Si", 0.0001, 0.7461, 0.3444], ["Si", 0.2535, 0.5038, 0.3475], ["Si", 0.5016, 0.2524, 0.3452], ["Si", 0.7508, 0.0014, 0.3452], ["Si", 0.5018, 0.7491, 0.3485], ["Si", 0.7529, 0.5019, 0.3478], ["Si", 0.125, 0.125, 0.3014], ["Si", 0.375, 0.375, 0.3014], ["Si", 0.125, 0.625, 0.3014], ["Si", 0.375, 0.875, 0.3014], ["Si", 0.625, 0.125, 0.3014], ["Si", 0.875, 0.375, 0.3014], ["Si", 0.625, 0.625, 0.3014], ["Si", 0.875, 0.875, 0.3014], ["Si", 0.0, 0.0, 0.2583], ["Si", 0.25, 0.25, 0.2583], ["Si", 0.0, 0.5, 0.2583], ["Si", 0.25, 0.75, 0.2583], ["Si", 0.5, 0.0, 0.2583], ["Si", 0.75, 0.25, 0.2583], ["Si", 0.5, 0.5, 0.2583], ["Si", 0.75, 0.75, 0.2583], ["Si", 0.125, 0.375, 0.2153], ["Si", 0.375, 0.125, 0.2153], ["Si", 0.125, 0.875, 0.2153], ["Si", 0.375, 0.625, 0.2153], ["Si", 0.625, 0.375, 0.2153], ["Si", 0.875, 0.125, 0.2153], ["Si", 0.625, 0.875, 0.2153], ["Si", 0.875, 0.625, 0.2153], ["Si", 0.0, 0.25, 0.1722], ["Si", 0.25, 0.0, 0.1722], ["Si", 0.0, 0.75, 0.1722], ["Si", 0.25, 0.5, 0.1722], ["Si", 0.5, 0.25, 0.1722], ["Si", 0.75, 0.0, 0.1722], ["Si", 0.5, 0.75, 0.1722], ["Si", 0.75, 0.5, 0.1722], ["Si", 0.125, 0.125, 0.1292], ["Si", 0.375, 0.375, 0.1292], ["Si", 0.125, 0.625, 0.1292], ["Si", 0.375, 0.875, 0.1292], ["Si", 0.625, 0.125, 0.1292], ["Si", 0.875, 0.375, 0.1292], ["Si", 0.625, 0.625, 0.1292], ["Si", 0.875, 0.875, 0.1292], ["Si", 0.9934, 0.0033, 0.0839], ["Si", 0.2477, 0.2469, 0.0831], ["Si", 0.0002, 0.4988, 0.0825], ["Si", 0.2403, 0.7516, 0.0843], ["Si", 0.5019, 0.9986, 0.0856], ["Si", 0.748, 0.2484, 0.0861], ["Si", 0.4917, 0.5079, 0.0863], ["Si", 0.7512, 0.7449, 0.0844], ["Si", 0.1069, 0.3555, 0.033], ["Si", 0.3825, 0.1211, 0.0413], ["Si", 0.1181, 0.8749, 0.04], ["Si", 0.3547, 0.6209, 0.0393], ["Si", 0.6251, 0.3812, 0.0466], ["Si", 0.8516, 0.113, 0.0387], ["Si", 0.6105, 0.8551, 0.0411], ["Si", 0.8775, 0.6291, 0.0385], ["Si", 0.9352, 0.2476, 0.988], ["Si", 0.2649, 0.9853, 0.0003], ["Si", 0.9759, 0.7738, 0.9924], ["Si", 0.2615, 0.4632, 0.9944], ["Si", 0.4977, 0.2714, 0.0021], ["Si", 0.7461, 0.9608, 0.9968], ["Si", 0.4587, 0.7627, 0.9952], ["Si", 0.7562, 0.4857, 0.9999], ["O", 0.2633, 0.8044, 0.4822], ["O", 0.0156, 0.9366, 0.8796], ["O", 0.1058, 0.2289, 0.8605], ["O", 0.6512, 0.4204, 0.6435], ["O", 0.5159, 0.03, 0.6167], ["Y", 0.0664, 0.8303, 0.6127], ["Y", 0.1103, 0.0703, 0.7017], ["Y", 0.2556, 0.2284, 0.8078], ["O", 0.5246, 0.2565, 0.6991], ["O", 0.6344, 0.1217, 0.4499], ["O", 0.3809, 0.3661, 0.9881], ["O", 0.5568, 0.4348, 0.8833], ["Y", 0.1891, 0.0451, 0.8926], ["Y", 0.637, 0.2175, 0.8132], ["O", 0.7658, 0.8516, 0.877], ["O", 0.8063, 0.269, 0.4772], ["O", 0.7358, 0.8829, 0.6969], ["Y", 0.4721, 0.0749, 0.7309], ["O", 0.9551, 0.7947, 0.55], ["O", 0.1998, 0.052, 0.9612], ["O", 0.8893, 0.3504, 0.5611], ["O", 0.5804, 0.2588, 0.5572], ["Y", 0.3066, 0.7425, 0.5594], ["O", 0.8661, 0.8791, 0.9815], ["O", 0.0959, 0.1991, 0.766], ["O", 0.7568, 0.109, 0.6409], ["O", 0.9626, 0.9646, 0.7397], ["O", 0.3027, 0.8156, 0.6278], ["O", 0.3717, 0.1534, 0.8918], ["O", 0.4372, 0.663, 0.8558], ["Y", 0.9348, 0.1941, 0.6163], ["Y", 0.2981, 0.7034, 0.9075], ["Y", 0.7092, 0.8953, 0.8109], ["O", 0.309, 0.0459, 0.6901], ["Y", 0.3487, 0.401, 0.7066], ["O", 0.2878, 0.4369, 0.7715], ["O", 0.3531, 0.1223, 0.5528], ["Y", 0.4339, 0.4957, 0.8151], ["Y", 0.7964, 0.5149, 0.8079], ["O", 0.6924, 0.5271, 0.9545], ["Y", 0.8858, 0.9533, 0.5214], ["O", 0.0307, 0.7232, 0.9478], ["Y", 0.932, 0.7557, 0.7097], ["O", 0.2614, 0.7333, 0.7732], ["Y", 0.6157, 0.7248, 0.7199], ["O", 0.7545, 0.5724, 0.5597], ["Y", 0.5745, 0.2347, 0.6297], ["O", 0.7734, 0.5859, 0.7058], ["O", 0.0887, 0.0444, 0.6334], ["Y", 0.9507, 0.7366, 0.8795], ["Y", 0.1644, 0.4593, 0.6243], ["O", 0.8942, 0.751, 0.6407], ["Y", 0.7195, 0.3318, 0.9116], ["O", 0.6175, 0.7064, 0.6405], ["Y", 0.95, 0.2527, 0.8108], ["Y", 0.2922, 0.7635, 0.6977], ["O", 0.4379, 0.5792, 0.5642], ["Y", 0.6209, 0.6336, 0.8978], ["O", 0.1772, 0.3346, 0.6816], ["O", 0.2237, 0.0093, 0.817], ["O", 0.9246, 0.1921, 0.9401], ["O", 0.2186, 0.2195, 0.4807], ["Y", 0.663, 0.4138, 0.7178], ["O", 0.1279, 0.633, 0.4483], ["O", 0.0512, 0.0272, 0.473], ["O", 0.8355, 0.3438, 0.7551], ["Y", 0.516, 0.019, 0.9012], ["Y", 0.3045, 0.0181, 0.6175], ["O", 0.1236, 0.6336, 0.5833], ["Y", 0.0221, 0.2737, 0.5171], ["O", 0.5661, 0.5089, 0.4832], ["O", 0.6692, 0.078, 0.7628], ["O", 0.026, 0.5834, 0.7331], ["O", 0.4807, 0.8333, 0.5449], ["O", 0.5615, 0.253, 0.9553], ["Y", 0.2441, 0.0114, 0.5025], ["O", 0.4413, 0.1881, 0.7881], ["O", 0.4624, 0.862, 0.7379], ["Y", 0.1212, 0.6063, 0.7912], ["O", 0.3842, 0.3724, 0.4538], ["Y", 0.1179, 0.4289, 0.8806], ["O", 0.722, 0.7397, 0.4788], ["O", 0.3663, 0.8806, 0.982], ["O", 0.8007, 0.5917, 0.8716], ["O", 0.536, 0.9437, 0.8363], ["O", 0.9505, 0.1942, 0.6872], ["Y", 0.4814, 0.5508, 0.6317], ["Y", 0.3622, 0.8573, 0.8151], ["Y", 0.5435, 0.0308, 0.5419], ["O", 0.9655, 0.111, 0.5521], ["O", 0.443, 0.0083, 0.4768], ["O", 0.6077, 0.4257, 0.7901], ["O", 0.6975, 0.7095, 0.7836], ["Y", 0.0018, 0.3838, 0.711], ["O", 0.1454, 0.6312, 0.869], ["Y", 0.3602, 0.3195, 0.551], ["O", 0.2049, 0.9206, 0.5611], ["Y", 0.9587, 0.6015, 0.543], ["O", 0.6609, 0.1501, 0.8793], ["O", 0.2454, 0.4871, 0.9421], ["Y", 0.8416, 0.0306, 0.8981], ["Y", 0.4021, 0.337, 0.9133], ["O", 0.5089, 0.5438, 0.7102], ["O", 0.0109, 0.4529, 0.8218], ["O", 0.7898, 0.3337, 0.8459], ["Y", 0.5993, 0.6776, 0.5292], ["O", 0.8473, 0.3706, 0.9801], ["O", 0.1648, 0.3479, 0.5639], ["Y", 0.7922, 0.5719, 0.6352], ["O", 0.8825, 0.8852, 0.4469], ["O", 0.4865, 0.7103, 0.9475], ["Y", 0.8045, 0.0695, 0.7118], ["O", 0.3942, 0.3546, 0.619], ["Y", 0.031, 0.9529, 0.8054], ["Y", 0.6809, 0.9034, 0.6271], ["O", 0.1103, 0.8247, 0.6869], ["O", 0.3011, 0.3921, 0.8556], ["O", 0.7219, 0.9476, 0.5593], ["O", 0.2994, 0.5662, 0.6658], ["O", 0.3204, 0.8872, 0.8869], ["O", 0.8613, 0.062, 0.8251], ["O", 0.9808, 0.7598, 0.8089], ["Y", 0.7167, 0.3786, 0.5288], ["O", 0.6888, 0.001, 0.9508], ["O", 0.9777, 0.4827, 0.4832], ["O", 0.9644, 0.4449, 0.6447]]}, "structure_after_r2scan": {"lattice_angstrom": [[10.88, 0.0, 0.0], [0.0, 10.88, 0.0], [0.0, 0.0, 31.587]], "sites_fractional": [["Si", 0.9951, 0.9799, 0.4253], ["Si", 0.2788, 0.2768, 0.4364], ["Si", 0.0243, 0.5252, 0.4367], ["Si", 0.231, 0.7362, 0.4393], ["Si", 0.5181, 0.0333, 0.4333], ["Si", 0.7445, 0.2201, 0.4333], ["Si", 0.4997, 0.4702, 0.4394], ["Si", 0.7753, 0.7811, 0.4329], ["Si", 0.1319, 0.3818, 0.3929], ["Si", 0.378, 0.1354, 0.3892], ["Si", 0.1354, 0.8657, 0.3871], ["Si", 0.3825, 0.623, 0.3977], ["Si", 0.6322, 0.3683, 0.3914], ["Si", 0.8812, 0.1232, 0.3864], ["Si", 0.6234, 0.8805, 0.3914], ["Si", 0.8783, 0.6279, 0.3919], ["Si", 0.0058, 0.2559, 0.3463], ["Si", 0.2539, 0.003, 0.3458], ["Si", 0.001, 0.7478, 0.3448], ["Si", 0.2562, 0.5053, 0.3478], ["Si", 0.5039, 0.254, 0.3447], ["Si", 0.749, 0.9998, 0.3448], ["Si", 0.4994, 0.7491, 0.3484], ["Si", 0.752, 0.5009, 0.3473], ["Si", 0.125, 0.125, 0.3014], ["Si", 0.375, 0.375, 0.3014], ["Si", 0.125, 0.625, 0.3014], ["Si", 0.375, 0.875, 0.3014], ["Si", 0.625, 0.125, 0.3014], ["Si", 0.875, 0.375, 0.3014], ["Si", 0.625, 0.625, 0.3014], ["Si", 0.875, 0.875, 0.3014], ["Si", 0.0, 0.0, 0.2583], ["Si", 0.25, 0.25, 0.2583], ["Si", 0.0, 0.5, 0.2583], ["Si", 0.25, 0.75, 0.2583], ["Si", 0.5, 0.0, 0.2583], ["Si", 0.75, 0.25, 0.2583], ["Si", 0.5, 0.5, 0.2583], ["Si", 0.75, 0.75, 0.2583], ["Si", 0.125, 0.375, 0.2153], ["Si", 0.375, 0.125, 0.2153], ["Si", 0.125, 0.875, 0.2153], ["Si", 0.375, 0.625, 0.2153], ["Si", 0.625, 0.375, 0.2153], ["Si", 0.875, 0.125, 0.2153], ["Si", 0.625, 0.875, 0.2153], ["Si", 0.875, 0.625, 0.2153], ["Si", 0.0, 0.25, 0.1722], ["Si", 0.25, 0.0, 0.1722], ["Si", 0.0, 0.75, 0.1722], ["Si", 0.25, 0.5, 0.1722], ["Si", 0.5, 0.25, 0.1722], ["Si", 0.75, 0.0, 0.1722], ["Si", 0.5, 0.75, 0.1722], ["Si", 0.75, 0.5, 0.1722], ["Si", 0.125, 0.125, 0.1292], ["Si", 0.375, 0.375, 0.1292], ["Si", 0.125, 0.625, 0.1292], ["Si", 0.375, 0.875, 0.1292], ["Si", 0.625, 0.125, 0.1292], ["Si", 0.875, 0.375, 0.1292], ["Si", 0.625, 0.625, 0.1292], ["Si", 0.875, 0.875, 0.1292], ["Si", 0.9961, 0.0039, 0.0844], ["Si", 0.2471, 0.2494, 0.0822], ["Si", 0.0024, 0.4979, 0.0818], ["Si", 0.2439, 0.75, 0.0845], ["Si", 0.5035, 0.9982, 0.0853], ["Si", 0.748, 0.2493, 0.0856], ["Si", 0.4952, 0.5045, 0.0856], ["Si", 0.7497, 0.7471, 0.0842], ["Si", 0.1126, 0.3622, 0.0325], ["Si", 0.3828, 0.1233, 0.0413], ["Si", 0.1197, 0.8785, 0.0409], ["Si", 0.3627, 0.6194, 0.0397], ["Si", 0.6255, 0.3821, 0.0445], ["Si", 0.8591, 0.118, 0.0394], ["Si", 0.6183, 0.866, 0.0397], ["Si", 0.8801, 0.6308, 0.0386], ["Si", 0.9443, 0.2548, 0.9893], ["Si", 0.2655, 0.986, 0.0002], ["Si", 0.9814, 0.7785, 0.9929], ["Si", 0.268, 0.4685, 0.993], ["Si", 0.4954, 0.2698, 0.0002], ["Si", 0.7546, 0.9709, 0.9943], ["Si", 0.4647, 0.766, 0.9977], ["Si", 0.7606, 0.4905, 0.9996], ["O", 0.2661, 0.8027, 0.4837], ["O", 0.0317, 0.959, 0.8774], ["O", 0.1186, 0.2488, 0.8606], ["O", 0.6651, 0.4276, 0.6412], ["O", 0.5278, 0.0336, 0.6155], ["Y", 0.0782, 0.8404, 0.6126], ["Y", 0.1194, 0.1313, 0.7013], ["Y", 0.2831, 0.233, 0.8095], ["O", 0.5744, 0.241, 0.6992], ["O", 0.6372, 0.1198, 0.4491], ["O", 0.3803, 0.365, 0.985], ["O", 0.5706, 0.4433, 0.8875], ["Y", 0.2046, 0.0566, 0.8911], ["Y", 0.6554, 0.228, 0.8099], ["O", 0.7871, 0.8778, 0.8752], ["O", 0.8119, 0.2637, 0.477], ["O", 0.7408, 0.8903, 0.6965], ["Y", 0.4901, 0.0701, 0.7318], ["O", 0.97, 0.813, 0.5469], ["O", 0.2127, 0.0544, 0.9593], ["O", 0.8928, 0.3265, 0.5644], ["O", 0.5881, 0.2583, 0.5552], ["Y", 0.3225, 0.7442, 0.5616], ["O", 0.8714, 0.8797, 0.9809], ["O", 0.1068, 0.187, 0.7709], ["O", 0.7718, 0.1009, 0.6382], ["O", 0.9752, 0.9789, 0.7322], ["O", 0.3218, 0.8187, 0.6303], ["O", 0.3806, 0.1712, 0.8834], ["O", 0.4423, 0.6733, 0.8603], ["Y", 0.9441, 0.1801, 0.613], ["Y", 0.3052, 0.716, 0.9111], ["Y", 0.7282, 0.9017, 0.8097], ["O", 0.3253, 0.1291, 0.6915], ["Y", 0.3494, 0.3539, 0.6968], ["O", 0.3213, 0.3907, 0.7638], ["O", 0.3561, 0.1228, 0.5549], ["Y", 0.4255, 0.5237, 0.8015], ["Y", 0.7948, 0.5316, 0.8082], ["O", 0.7028, 0.5305, 0.9544], ["Y", 0.8941, 0.9658, 0.5182], ["O", 0.0373, 0.7338, 0.9481], ["Y", 0.9379, 0.7733, 0.7076], ["O", 0.3066, 0.6885, 0.7788], ["Y", 0.6209, 0.7326, 0.716], ["O", 0.7756, 0.5747, 0.556], ["Y", 0.5993, 0.2296, 0.6284], ["O", 0.7876, 0.5887, 0.7027], ["O", 0.1035, 0.0489, 0.6355], ["Y", 0.958, 0.7627, 0.8805], ["Y", 0.1606, 0.4733, 0.6196], ["O", 0.8901, 0.7791, 0.6359], ["Y", 0.7263, 0.3398, 0.9125], ["O", 0.6239, 0.7079, 0.6375], ["Y", 0.9643, 0.279, 0.8112], ["Y", 0.2997, 0.7368, 0.6949], ["O", 0.4459, 0.5696, 0.5645], ["Y", 0.6216, 0.6373, 0.8996], ["O", 0.159, 0.3403, 0.6802], ["O", 0.2413, 0.0047, 0.8165], ["O", 0.934, 0.2009, 0.941], ["O", 0.2207, 0.222, 0.4803], ["Y", 0.6653, 0.4224, 0.7174], ["O", 0.1198, 0.6366, 0.4523], ["O", 0.0542, 0.0279, 0.4697], ["O", 0.8406, 0.3607, 0.7573], ["Y", 0.5295, 0.0365, 0.8994], ["Y", 0.3173, 0.0245, 0.6184], ["O", 0.1333, 0.645, 0.5798], ["Y", 0.0377, 0.2794, 0.5168], ["O", 0.5756, 0.5033, 0.483], ["O", 0.6833, 0.0694, 0.7641], ["O", 0.0311, 0.6034, 0.735], ["O", 0.4994, 0.8287, 0.5448], ["O", 0.553, 0.2454, 0.9528], ["Y", 0.243, 0.0122, 0.5045], ["O", 0.4652, 0.1763, 0.7884], ["O", 0.4568, 0.8614, 0.7282], ["Y", 0.1144, 0.6409, 0.7946], ["O", 0.3883, 0.3722, 0.4548], ["Y", 0.1313, 0.4504, 0.8784], ["O", 0.7336, 0.7408, 0.4797], ["O", 0.3586, 0.8707, 0.9843], ["O", 0.8028, 0.6208, 0.8693], ["O", 0.5521, 0.9411, 0.8377], ["O", 0.9428, 0.2215, 0.6846], ["Y", 0.494, 0.5452, 0.6322], ["Y", 0.3823, 0.853, 0.8203], ["Y", 0.5461, 0.0298, 0.5421], ["O", 0.0023, 0.1064, 0.5495], ["O", 0.4444, 0.0104, 0.4774], ["O", 0.6126, 0.4371, 0.7886], ["O", 0.6978, 0.7198, 0.7812], ["Y", 0.9828, 0.425, 0.7062], ["O", 0.1499, 0.6559, 0.8685], ["Y", 0.3781, 0.322, 0.5533], ["O", 0.2199, 0.9186, 0.5641], ["Y", 0.9739, 0.6259, 0.5363], ["O", 0.6709, 0.1628, 0.8772], ["O", 0.2499, 0.5013, 0.9414], ["Y", 0.8559, 0.0546, 0.8945], ["Y", 0.4104, 0.3522, 0.9098], ["O", 0.5119, 0.5517, 0.7083], ["O", 0.018, 0.4779, 0.8213], ["O", 0.8021, 0.3522, 0.8483], ["Y", 0.6075, 0.6689, 0.5273], ["O", 0.8496, 0.3749, 0.9818], ["O", 0.1766, 0.3578, 0.5619], ["Y", 0.799, 0.587, 0.6312], ["O", 0.8813, 0.8897, 0.4449], ["O", 0.4946, 0.7126, 0.9501], ["Y", 0.811, 0.0803, 0.7099], ["O", 0.4144, 0.341, 0.6222], ["Y", 0.0438, 0.9878, 0.8011], ["Y", 0.7031, 0.9024, 0.6247], ["O", 0.1184, 0.7994, 0.6819], ["O", 0.3118, 0.4193, 0.8513], ["O", 0.7319, 0.9671, 0.557], ["O", 0.3047, 0.5546, 0.6609], ["O", 0.34, 0.8996, 0.8895], ["O", 0.8754, 0.0928, 0.8228], ["O", 0.9838, 0.7913, 0.8066], ["Y", 0.7328, 0.3753, 0.5294], ["O", 0.6959, 0.0145, 0.9496], ["O", 0.9804, 0.4748, 0.4838], ["O", 0.9731, 0.4885, 0.6411]]}, "definitions": "The barrier for holes is the channel's valence edge less the insulator's, and that for electrons is the insulator's conduction edge less the channel's. By our own rule, the glass's valence edge passes over one filled level for every 20 anions, which in oxides usually puts it 0.2 to 0.7 eV under the highest, and with nitrogen can put it further. Its conduction edge passes over up to as many empty levels that are spread over fewer than ten atoms.", "notes_on_the_results": {"caveats": ["Half or more of this design's stacks partly crystallised, so its mean barriers aren't those of a wholly amorphous insulator."]}, "run_times": ["r²SCAN and HSE06 on the channel's crystal in our DFT code (8 atoms): 26 s on 16 vCPUs (Intel Xeon).", "melt, quench and vibrations of the glass with PET-MAD, 6 runs (100 atoms): 794 to 1,457 s each on 4 vCPUs (AMD EPYC, Intel Xeon).", "r²SCAN relaxation of the glass in our DFT code, 6 runs (100 atoms): 71 to 793 s each on 16 vCPUs (AMD EPYC, Intel Xeon).", "levels of the glass in our DFT code, once with HSE06 and twice with dielectric-dependent PBE0, 6 runs (100 atoms): 268 to 374 s each on 16 vCPUs (AMD EPYC, Intel Xeon).", "melt and quench of the insulator on the channel with PET-MAD, 10 runs (214 atoms): 526 to 1,783 s each on 16 vCPUs (AMD EPYC, Intel Xeon).", "r²SCAN dynamics of the stack in our DFT code, 390 runs (214 atoms): 381 to 2,705 s each on 16 vCPUs (AMD EPYC, Intel Xeon).", "r²SCAN relaxation of the stack in our DFT code, 20 runs (214 atoms): 92 to 303 s each on 16 vCPUs (AMD EPYC, Intel Xeon)."]}